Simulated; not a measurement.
{"formula": "NaTi2Cl6", "space_group": "C2/m", "property": "refractive index and optical absorption", "method": {"name": "r²SCAN+U by independent particles, moved to HSE06's gap, without excitons, local fields, phonons or spin–orbit coupling", "program": "dft", "known_error": "We have no test on magnets, and in our tests on 54 other crystals with direct gaps over 1.2 eV, it missed the refractive index measured below the gap by 3% on average."}, "notes": ["In a magnet one shift for all transitions is crude, and those within an ion's own shell, which colour many such crystals, are missing.", "HSE06 can hold up moments and open a false gap in a compound that is really a metal, as many with one d electron or a mixed valence are.", "The onsets share the error of HSE06's gap. In our tests on 44 magnetic insulators of 3d metals, HSE06 missed the measured gap, mostly an edge of absorption, by 0.7 eV on average, and was usually too wide.", "Coordinates of k are in the reciprocal axes of the conventional cell.", "The remaining notes are on the crystal's structure and ground state.", "In our tests on five chlorides and bromides, the gap in r²SCAN with a U was up to 1.5 eV too narrow.", "r²SCAN+U can choose the wrong magnetic order, or give one to a crystal that really has none.", "With a U, an order of the d orbitals can distort a crystal far more than it really does."], "caution": "Some of these results are doubtful; see the notes after them.", "structure": {"cell": {"a": 6.411, "b": 10.788, "c": 6.236, "beta": 90.29}, "sites": [["Na", "2a", 0, 0, 0], ["Ti", "4h", 0, 0.3407, 0.5], ["Cl", "4i", 0.3585, 0, 0.741], ["Cl", "8j", 0.1734, 0.1746, 0.2795]], "relaxed_in": "r²SCAN+U (U = 1.4 eV on Ti)", "starting_structure": "a calculated one from the Alexandria database"}, "values": {"refractive_index_at_long_wavelengths": 2.15, "electronic_permittivity": 4.83, "refractive_index_at_589_nm": 1.62, "refractive_index_at_589_nm_by_polarisation": {"along b": 1.16, "at 15° from c": 1.84, "at 15° from a": 1.87}, "birefringence_at_long_wavelengths": 0.998, "birefringence_at_589_nm": 0.705, "abbe_number": null, "onset_of_direct_absorption_at_1_per_μm_eV": 1.02, "onset_above_band_gap_eV": 0.0, "onset_of_direct_absorption_at_10_per_μm_eV": 1.07, "direct_absorption_at_589_nm_per_μm": 0.08, "efficiency_of_an_ideal_solar_cell_0.5_μm_thick_by_direct_absorption_percent": 20.9}, "ground_state": {"method": "r²SCAN+U", "program": "dft", "energy_above_hull_meV_per_atom": 0, "magnetic_order": "ferromagnetic", "kind_of_order_is_decided_in_this_method": false}, "notes_on_the_results": {"notes": ["Those differ slightly, which adds to the error of any difference between the runs, and can by itself fail a check.", "Every transition is moved up by 0.41 eV, which makes the least direct gap 1.02 eV, as in HSE06. That is also its band gap.", "The transition across r²SCAN+U's least direct gap, at the zone-boundary point k = (0, 0, 0.5), is weak: its Kane energy 2|p|²/m is 0.19 eV, as a mean over polarisations. No transition at that point up to 3.0 eV higher has a mean Kane energy of 1 eV. But absorption is strong just above that gap, so the transition across the least direct gap doesn't describe the edge.", "Some polarisation reaches 1 per μm at 1.02 eV, but from 1.98 to 2.42 eV none does, and only at 4.00 eV do they all. The first polarisation lies along b and the last along b, 0° apart. In between, the strongest absorption falls back to 0.01 per μm, at 1.48 eV.", "Up to 8 eV, the mean ε₂, smoothed by 0.1 eV, has peaks of 8.5 at 1.1 eV, 0.35 at 4.0 eV and 4.2 at 7.1 eV.", "Light of 589 nm lies above the direct gap, so the index there is the real part of a complex one, which we haven't tested and which can change fast with the wavelength. The mean index rises by 0.2907 from 656 to 486 nm, for an Abbe number of 2.1, which doesn't count, since the crystal absorbs at or near those wavelengths.", "The mean indices, the absorption, its onsets and the efficiency are from n and k averaged over the three principal polarisations, whose permittivities are the eigenvalues of the complex tensor. The electronic permittivity is the mean of those eigenvalues in the static limit, and so needn't be the mean index squared. At 589 nm the three polarisations have indices of 1.16, 1.84 and 1.87, and coefficients 4πk/λ of 0.06, 0.13 and 0.06 per μm. The onsets that are given for single polarisations are for linear ones, which needn't be these. Where the polarisations differ much, a real film or powder can be far from their mean, depending on its grains' size and orientation.", "Sunlight (AM1.5G) offers 47.3 mA/cm² above the band gap of 1.02 eV, of which a film 500 nm thick on a mirror, with no reflection at its front, absorbs 31.8. With only the radiative loss of a perfect absorber with that gap, a film's efficiency would be 20.9%.", "At photon energies where a polarisation has a negative ε₁ and an ε₂ under 0.05, it reflects light and hardly absorbs it, so its k counts as zero in the absorption, the onsets and the efficiency. That holds for a uniform film, and for these smeared lines, which have no far tails. Lines with tails could absorb much of that light, and so could a film of very fine grains, unless all three ε₁ are negative. Counting that k would raise the efficiency from 20.9 to 23.4%. Part of the solar current comes from photon energies at which a polarisation has a negative ε₁, and a flat face would reflect over 90% of its light. Leaving those k out would lower the efficiency from 20.9 to 18.5%.", "The remaining notes are on the crystal's structure and ground state.", "The crystal's relaxation began in space group P-31m with 9 atoms in the primitive cell, and didn't keep that symmetry.", "The magnetic order is undecided, since the lowest states are too close to rank with confidence."]}, "run_times": {"this_property": ["HSE06 single point with band energies, 2 runs (9 atoms, 36 k-points, bands at 6 k-points, spin-polarised): 24 to 25 s each on 16 vCPUs (AMD EPYC).", "PBEsol+U single point (9 atoms, 12 k-points, spin-polarised): 6 s on 4 vCPUs (Intel Xeon 6975P-C).", "PBEsol+U search for the lowest filling of the orbitals (9 atoms, 12 k-points, spin-polarised, light settings): 1.8 min on 4 vCPUs (Intel Xeon Platinum 8175M).", "PBEsol+U single point (9 atoms, 12 k-points, spin-polarised): 5 s on 4 vCPUs (AMD EPYC 7R13).", "r²SCAN+U single point with independent-particle optics (9 atoms, 288 k-points, 90 bands, k·p interpolation between the k-points, spin-polarised): 31 s on 16 vCPUs (AMD EPYC).", "r²SCAN+U single point with independent-particle optics (9 atoms, 288 k-points, 1 k-point for the optics, 24 empty bands, spin-polarised): 31 s on 16 vCPUs (AMD EPYC).", "Together these used 37 vCPU-minutes."]}}